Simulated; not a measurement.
{"formula": "CuMg2AlSe4", "space_group": "I-42m", "property": "point defect", "of": {"defect": "Sc on Mg's site"}, "method": {"name": "r²SCAN supercell at one k-point, searched from several starting structures in PBEsol, corrected for its size, and set against HSE06's band edges", "program": "VASP 6.6.1, with our DFT code for the band edges and the permittivity, and pydefect 0.10.1 for the correction", "known_error": "Twenty donors' levels were 0.15 eV from measured ones on average, but the seven deeper than 0.1 eV were 0.4 off and the worst 1.4; formation energies were 0.5 eV off for Schottky and Frenkel pairs, nearly all in halides, and a like calculation of neutral oxygen vacancies was 0.8 eV off."}, "notes": ["Charges from +1 to −3 were calculated, in a supercell of 48 atoms whose images lie 10.8 Å apart. There, at one mean-value k-point, away from Γ, VASP relaxed 21 defect structures with PBEsol, and then, with r²SCAN, the best at each charge that the defect held. A relaxation stops, often at its first step in the second functional, once it is predicted to gain under 4 meV more in the first or 8 meV in the second, and that gain is counted. One that runs out of steps may have up to 50 meV left. The size correction (after Kumagai and Oba) uses a static permittivity of 7.5 to 7.7 by axis.", "Where Sc has a partly filled d or f shell, its levels are less sure, since r²SCAN misplaces such a shell.", "The remaining notes are on the crystal's structure and ground state.", "r²SCAN puts Cu's and Ag's filled d levels too high, so such a compound's gap is typically 0.6 to 1.1 eV too narrow, and can close."], "caution": "Some of these results are doubtful; see the notes after them.", "values": {"host_band_gap_eV": 2.72, "stable_charges": [1, 0], "further_charges_may_be_stable": true, "transition_levels": [{"charges": "+1/0", "above_valence_band_eV": 1.94, "below_conduction_band_eV": 0.78, "kind": "electron localised at the defect"}], "formation_energy_with_fermi_level_at_valence_band_top_eV": {"+1": -0.21, "0": 1.73, "-1": 4.46, "-2": 7.92}, "formation_energy_with_fermi_level_in_mid_gap_eV": 1.15, "growth_for_these_energies": {"favours_the_defect": "most", "chemical_potentials_from_elements_at_0_K_eV": {"Sc": -3.75, "Mg": -2.15}, "in_equilibrium_with": ["the phases into which the crystal would decompose, in its place", "elemental Cu", "solid MgSe from the Materials Project", "solid CuAlSe₂ from the Materials Project", "solid MgAl₂Se₄ (structure by analogy)", "solid MgSc₂Se₄ from the Materials Project"]}, "unpaired_electrons": {"+1": 0, "0": 1}, "capture_of_a_carrier": {"charge_before": 0, "captures": "hole", "zero_phonon_line_eV": 1.94, "relaxation_energy_eV": 0.24, "mean_phonon_energy_meV": 34, "huang_rhys_factor": 7.0, "classical_barrier_to_nonradiative_capture_eV": 3.05, "emission_peak_if_radiative_eV": 1.7, "emission_width_at_300_K_eV": 0.28}}, "structure": {"cell": {"a": 5.767, "c": 11.493}, "sites": [["Cu", "2a", 0, 0, 0], ["Mg", "4d", 0, 0.5, 0.25], ["Al", "2b", 0, 0, 0.5], ["Se", "8i", 0.2457, 0.2457, 0.3844]], "relaxed_in": "r²SCAN", "starting_structure": "a calculated one from the Alexandria database"}, "ground_state": {"method": "r²SCAN", "program": "our DFT code", "energy_above_hull_meV_per_atom": 18, "magnetic_order": "none"}, "notes_on_the_results": {"notes": ["Aligned by the mean electrostatic potential, HSE06's valence-band top lies 0.74 eV below r²SCAN's, and its conduction-band bottom 0.04 eV above r²SCAN's, whose gap is 1.94 eV with the supercell's settings. Unless it is said below, a deep level stays put while those edges move, so its depth changes by that edge's shift.", "At the level (+1/0) the electron is localised on a single Sc (one with 4 Se neighbours). Its energy is taken from the orbital that it fills, in the distorted cell with that orbital empty, since r²SCAN would spread it out, and moves with the conduction-band bottom from r²SCAN to HSE06. It isn't known whether the defect can turn negative, since no starting structure put a second electron into the first one's distortion.", "At a charge of +1, it has 4 Se at 2.60 Å, where Mg had 4 Se at 2.56 Å. At a charge of 0 the defect has the localised electron. 88% of its orbital is on one Sc. The Sc's 4 bonds to Se, of 2.60 Å, lengthen by between 0.01 and 0.05 Å.", "At a charge of −1 it or the atoms near it can rearrange, but the best such structure that was found misses being stable by 0.02 eV where it comes nearest: it has 4 Se at 2.59 to 2.80 Å and 1 Cu at 2.64 Å, where Mg had 4 Se at 2.56 Å, and lies 0.4 Å off the site, and one Cu atom has moved 1.5 Å towards the defect's site.", "These energies put the crystal 18 meV per atom above its competing phases of other formulas, which is within the functional's error, so it is taken as level with them, which narrows the chemical potentials' range or fixes them.", "At a charge of 0 the defect can capture a hole from the valence-band top, which frees 1.94 eV. The atoms then move, by 1.6 amu^½ Å in mass-weighted distance, and give 0.24 eV to phonons, so the emission peaks at 1.70 eV. Of that relaxation, 0.11 eV is the correction for the cell's size, mostly for the ions' polarisation beyond it. The motion and its forces are only those within the cell. By the forces that set off that motion, the phonons' mean energy is 34 meV, and so the Huang–Rhys factor is 7.0. That makes the band 0.21 eV wide at half its height in the cold, and 0.28 eV at 300 K. The two states' parabolas cross 3.1 eV up, which is the classical barrier to capture without light. Any error in HSE06's gap passes into these energies. Stiff modes rule the phonons' mean energy, so the Huang–Rhys factor is a lower bound. In our tests in GaN, this method's emission peaks were 0.15 to 0.9 eV too low.", "With the Fermi level at the valence-band top, the formation energy is 11.11 eV at a charge of −3. By these runs that charge is never stable, and in a larger cell the defect may not keep it.", "With the Fermi level less than 0.21 eV above the valence-band top its energy is below zero, so it would form until it had pushed the Fermi level back.", "Only the nearest neighbours are listed, so longer bonds may be left out. HSE06 often makes so wide a gap too narrow, by a few tenths of an eV or, in the widest, by over 2 eV, so levels may lie further from one edge or both than is given, and one just inside the true gap may be missed. The edges' error also passes into the formation energies of charged states, and of those with a shallow or localised carrier."]}, "run_times": {"this_property": ["Our DFT code, r²SCAN single point (8 atoms, 75 k-points): 10 s on 4 vCPUs (AMD EPYC).", "Our DFT code, HSE06 single point with band energies (8 atoms, 75 k-points, bands at 2 k-points): 40 s on 16 vCPUs (AMD EPYC).", "Our DFT code, r²SCAN single point with band energies (8 atoms, 5×5×5 k-mesh, bands at 4 k-points): 11 s on 4 vCPUs (AMD EPYC).", "Our DFT code, r²SCAN DFPT Γ-point phonons, permittivity and Born charges with their ground state (8 atoms, 75 k-points, further k-points of its own for the field's response): 34 s on 16 vCPUs (AMD EPYC).", "pydefect, finite-size charge corrections, 28 runs: 2 to 4 s each on 4 vCPUs (AMD EPYC), summing to 75 s.", "Its runs, timed or not, include those on the perfect crystal, and any on an element, but not those behind its hull of competing phases."]}}